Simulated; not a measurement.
{"material": "Sb in Cu", "family": "solutes and stacking faults in copper", "design": {"metal": "Cu", "solute": "Sb"}, "subject": "A solute's effect on the intrinsic stacking fault of an fcc metal", "method": "The DFT code: r²SCAN with PAW at 420 eV and Gaussian smearing of 0.2 eV, extrapolated to none. Periodic stacks of six close-packed layers of four atoms, with and without an intrinsic fault, have their atoms relaxed in a fixed cell, on a mesh of 15×15×5 k-points, or 17×17×6 in Cu. A solute's volume comes from the stress in a cube of 108 atoms, which the learned potential PET-OMat relaxes first. It has 6×6×6 k-points, or 3×3×3 where a solute off centre leaves too little symmetry, which moved three solutes' volumes by 0.3 to 0.8 Å³. Solutes from Ti to Co, Nb to Ru and Ta to Os are given a starting spin. If PET-OMat finds that a rattle lowers any stack with the solute, all four start from its rattled minima. Those stacks, and the ones with spin in Ag or Au, have 11×11×4 k-points, or 13×13×5 in Cu. Those with Fe or Co have 9×9×3, which moved their unrelaxed slopes by under 0.2 mJ/m². They are also relaxed from four random fillings of that atom's d shell, and the lowest state counts.", "check_against_measurements": {"summary": "Six pure metals' faults were compared with the medians of electron microscopy's values (among them Cockayne 1971, Stobbs 1971, Jenkins 1972, Carter 1977, Mills 1989 and Balk 2001), and the ratio between two of them was about 30% off. Five solutes' slopes were 1.6 mJ/m² off for each at.%, against 2.7 for predicting no change: Sn in Ag (Ruff 1967), and in Cu, where ours were all steeper, Al (Carter 1977 and others), Mn (Phil. Mag. A 56, 161, 1987), Zn (Howie 1961) and Ge (J. Phys. Soc. Japan 18 Suppl. II, 118, 1963), the last two being single alloys of 8 to 10 at.% that we set against other studies' pure Cu. A sixth, Mg in Al (Kritzinger 1967), whose measured change is within its own error, was missed by 36. Those slopes took the pure metal as the zero. After tests in thicker stacks the third layer replaced it, and the same five are then 0.95 mJ/m² off, which is no fresh test. Differences between solutes were tested only within Cu, while nothing checks a solute in Au or the added volume.", "properties": {"slope of the stacking-fault energy": {"bar": "missed, with an error of 1.6 mJ/m² on five solutes in Cu and Ag, which is just at the bar and beats the 2.7 of predicting no change, though counting an imprecise measurement in Al would make both about 15, and the slope's zero has since been changed", "least_change_taken_as_resolved": "2.4 mJ/m² per at.%"}}}, "limits": "All is at 0 K. The solute takes the place of a metal atom and lies at random, so it doesn't gather at the fault, and whether it would dissolve or precipitate isn't tested. Each solute has six images of itself two bond lengths away in its layer, with their spins parallel. The third layer is the slope's zero, which leaves out whatever the solute does from afar, as by swelling the lattice. For six solutes in Cu, five of them picked since their third layer lay far from the pure metal's value, stacks of twelve layers gave slopes within 1.0 mJ/m² of these with their own farthest layer as the zero, and within 2.6 with the pure metal as the zero. All four slopes that were checked in Cu were 0.4 to 1.2 mJ/m² too negative, so the sign of a slope smaller than that is unsure. Lower states are sought only in the stacks with Fe or Co, from four other starts, which may miss one. Any other cell with spin starts from one state.", "values": [{"property": "volume that one dissolved atom adds", "value": 11.55, "unit": "Å³"}, {"property": "stacking-fault energy of the pure metal", "value": 51.074, "unit": "mJ/m²"}, {"property": "slope of the stacking-fault energy", "value": -8.067, "unit": "mJ/m² per at.%"}], "report": "Cu is fcc here, with a = 3.577 Å and a bulk modulus of 163 GPa.\nIn the grain, Sb (in place of one Cu, 12 neighbours at 2.62 Å and the next at 3.61) changes the volume by +11.55 Å³, or +101% of one Cu atom's. The learned potential PET-OMat relaxed that cell, and r²SCAN's forces on it were too small to ask for a further step.\nAt 0 K, the intrinsic stacking fault of pure Cu costs 51.1 mJ/m². With Sb as a quarter of the first, second or third layer from the fault, it costs -13.2, 19.5 or 53.6. In so thin a stack the solute's images can shift all three alike, so the third is taken as the zero. A random solution has the first two's differences from it on both sides of the fault, so each at.% changes the fault's energy by -8.07 mJ/m².", "cells": [{"cell": "clean grain", "dft_version": "0.2.0", "k_mesh": [6, 6, 6], "energy_eV": -716173.368090774, "stress_GPa": [[-0.0239, 0.0, -0.0], [0.0, -0.0239, -0.0], [-0.0, -0.0, -0.0239]], "total_site_moment_bohr_magnetons": 0.0, "start_made_by": "the ideal lattice", "start_angstrom": {"symbols": ["Cu", "Cu", "Cu", "Cu", "Cu", "Cu", "Cu", "Cu", "Cu", "Cu", "Cu", "Cu", "Cu", "Cu", "Cu", "Cu", "Cu", "Cu", "Cu", "Cu", "Cu", "Cu", "Cu", "Cu", "Cu", "Cu", "Cu", "Cu", "Cu", "Cu", "Cu", "Cu", "Cu", "Cu", "Cu", "Cu", "Cu", "Cu", "Cu", "Cu", "Cu", "Cu", "Cu", "Cu", "Cu", "Cu", "Cu", "Cu", "Cu", "Cu", "Cu", "Cu", "Cu", "Cu", "Cu", "Cu", "Cu", "Cu", "Cu", "Cu", "Cu", "Cu", "Cu", "Cu", "Cu", "Cu", "Cu", "Cu", "Cu", "Cu", "Cu", "Cu", "Cu", "Cu", "Cu", "Cu", "Cu", "Cu", "Cu", "Cu", "Cu", "Cu", "Cu", "Cu", "Cu", "Cu", "Cu", "Cu", "Cu", "Cu", "Cu", "Cu", "Cu", "Cu", "Cu", "Cu", "Cu", "Cu", "Cu", "Cu", "Cu", "Cu", "Cu", "Cu", "Cu", "Cu", "Cu", "Cu"], "cell": [[10.7304, 0.0, 0.0], [0.0, 10.7304, 0.0], [0.0, 0.0, 10.7304]], "positions": [[0.0, 0.0, 0.0], [0.0, 1.7884, 1.7884], [1.7884, 0.0, 1.7884], [1.7884, 1.7884, 0.0], [0.0, 0.0, 3.5768], [0.0, 1.7884, 5.3652], [1.7884, 0.0, 5.3652], [1.7884, 1.7884, 3.5768], [0.0, 0.0, 7.1536], [0.0, 1.7884, 8.942], [1.7884, 0.0, 8.942], [1.7884, 1.7884, 7.1536], [0.0, 3.5768, 0.0], [0.0, 5.3652, 1.7884], [1.7884, 3.5768, 1.7884], [1.7884, 5.3652, 0.0], [0.0, 3.5768, 3.5768], [0.0, 5.3652, 5.3652], [1.7884, 3.5768, 5.3652], [1.7884, 5.3652, 3.5768], [0.0, 3.5768, 7.1536], [0.0, 5.3652, 8.942], [1.7884, 3.5768, 8.942], [1.7884, 5.3652, 7.1536], [0.0, 7.1536, 0.0], [0.0, 8.942, 1.7884], [1.7884, 7.1536, 1.7884], [1.7884, 8.942, 0.0], [0.0, 7.1536, 3.5768], [0.0, 8.942, 5.3652], [1.7884, 7.1536, 5.3652], [1.7884, 8.942, 3.5768], [0.0, 7.1536, 7.1536], [0.0, 8.942, 8.942], [1.7884, 7.1536, 8.942], [1.7884, 8.942, 7.1536], [3.5768, 0.0, 0.0], [3.5768, 1.7884, 1.7884], [5.3652, 0.0, 1.7884], [5.3652, 1.7884, 0.0], [3.5768, 0.0, 3.5768], [3.5768, 1.7884, 5.3652], [5.3652, 0.0, 5.3652], [5.3652, 1.7884, 3.5768], [3.5768, 0.0, 7.1536], [3.5768, 1.7884, 8.942], [5.3652, 0.0, 8.942], [5.3652, 1.7884, 7.1536], [3.5768, 3.5768, 0.0], [3.5768, 5.3652, 1.7884], [5.3652, 3.5768, 1.7884], [5.3652, 5.3652, 0.0], [3.5768, 3.5768, 3.5768], [3.5768, 5.3652, 5.3652], [5.3652, 3.5768, 5.3652], [5.3652, 5.3652, 3.5768], [3.5768, 3.5768, 7.1536], [3.5768, 5.3652, 8.942], [5.3652, 3.5768, 8.942], [5.3652, 5.3652, 7.1536], [3.5768, 7.1536, 0.0], [3.5768, 8.942, 1.7884], [5.3652, 7.1536, 1.7884], [5.3652, 8.942, 0.0], [3.5768, 7.1536, 3.5768], [3.5768, 8.942, 5.3652], [5.3652, 7.1536, 5.3652], [5.3652, 8.942, 3.5768], [3.5768, 7.1536, 7.1536], [3.5768, 8.942, 8.942], [5.3652, 7.1536, 8.942], [5.3652, 8.942, 7.1536], [7.1536, 0.0, 0.0], [7.1536, 1.7884, 1.7884], [8.942, 0.0, 1.7884], [8.942, 1.7884, 0.0], [7.1536, 0.0, 3.5768], [7.1536, 1.7884, 5.3652], [8.942, 0.0, 5.3652], [8.942, 1.7884, 3.5768], [7.1536, 0.0, 7.1536], [7.1536, 1.7884, 8.942], [8.942, 0.0, 8.942], [8.942, 1.7884, 7.1536], [7.1536, 3.5768, 0.0], [7.1536, 5.3652, 1.7884], [8.942, 3.5768, 1.7884], [8.942, 5.3652, 0.0], [7.1536, 3.5768, 3.5768], [7.1536, 5.3652, 5.3652], [8.942, 3.5768, 5.3652], [8.942, 5.3652, 3.5768], [7.1536, 3.5768, 7.1536], [7.1536, 5.3652, 8.942], [8.942, 3.5768, 8.942], [8.942, 5.3652, 7.1536], [7.1536, 7.1536, 0.0], [7.1536, 8.942, 1.7884], [8.942, 7.1536, 1.7884], [8.942, 8.942, 0.0], [7.1536, 7.1536, 3.5768], [7.1536, 8.942, 5.3652], [8.942, 7.1536, 5.3652], [8.942, 8.942, 3.5768], [7.1536, 7.1536, 7.1536], [7.1536, 8.942, 8.942], [8.942, 7.1536, 8.942], [8.942, 8.942, 7.1536]]}, "relaxed_by_dft_angstrom": {"symbols": ["Cu", "Cu", "Cu", "Cu", "Cu", "Cu", "Cu", "Cu", "Cu", "Cu", "Cu", "Cu", "Cu", "Cu", "Cu", "Cu", "Cu", "Cu", "Cu", "Cu", "Cu", "Cu", "Cu", "Cu", "Cu", "Cu", "Cu", "Cu", "Cu", "Cu", "Cu", "Cu", "Cu", "Cu", "Cu", "Cu", "Cu", "Cu", "Cu", "Cu", "Cu", "Cu", "Cu", "Cu", "Cu", "Cu", "Cu", "Cu", "Cu", "Cu", "Cu", "Cu", "Cu", "Cu", "Cu", "Cu", "Cu", "Cu", "Cu", "Cu", "Cu", "Cu", "Cu", "Cu", "Cu", "Cu", "Cu", "Cu", "Cu", "Cu", "Cu", "Cu", "Cu", "Cu", "Cu", "Cu", "Cu", "Cu", "Cu", "Cu", "Cu", "Cu", "Cu", "Cu", "Cu", "Cu", "Cu", "Cu", "Cu", "Cu", "Cu", "Cu", "Cu", "Cu", "Cu", "Cu", "Cu", "Cu", "Cu", "Cu", "Cu", "Cu", "Cu", "Cu", "Cu", "Cu", "Cu", "Cu"], "cell": [[10.7304, 0.0, 0.0], [0.0, 10.7304, 0.0], [0.0, 0.0, 10.7304]], "positions": [[-0.0, -0.0, -0.0], [-0.0, 1.7884, 1.7884], [1.7884, -0.0, 1.7884], [1.7884, 1.7884, -0.0], [-0.0, -0.0, 3.5768], [-0.0, 1.7884, 5.3652], [1.7884, -0.0, 5.3652], [1.7884, 1.7884, 3.5768], [-0.0, -0.0, 7.1536], [-0.0, 1.7884, 8.942], [1.7884, -0.0, 8.942], [1.7884, 1.7884, 7.1536], [-0.0, 3.5768, -0.0], [-0.0, 5.3652, 1.7884], [1.7884, 3.5768, 1.7884], [1.7884, 5.3652, -0.0], [-0.0, 3.5768, 3.5768], [-0.0, 5.3652, 5.3652], [1.7884, 3.5768, 5.3652], [1.7884, 5.3652, 3.5768], [-0.0, 3.5768, 7.1536], [-0.0, 5.3652, 8.942], [1.7884, 3.5768, 8.942], [1.7884, 5.3652, 7.1536], [-0.0, 7.1536, -0.0], [-0.0, 8.942, 1.7884], [1.7884, 7.1536, 1.7884], [1.7884, 8.942, -0.0], [-0.0, 7.1536, 3.5768], [-0.0, 8.942, 5.3652], [1.7884, 7.1536, 5.3652], [1.7884, 8.942, 3.5768], [-0.0, 7.1536, 7.1536], [-0.0, 8.942, 8.942], [1.7884, 7.1536, 8.942], [1.7884, 8.942, 7.1536], [3.5768, -0.0, -0.0], [3.5768, 1.7884, 1.7884], [5.3652, -0.0, 1.7884], [5.3652, 1.7884, -0.0], [3.5768, -0.0, 3.5768], [3.5768, 1.7884, 5.3652], [5.3652, -0.0, 5.3652], [5.3652, 1.7884, 3.5768], [3.5768, -0.0, 7.1536], [3.5768, 1.7884, 8.942], [5.3652, -0.0, 8.942], [5.3652, 1.7884, 7.1536], [3.5768, 3.5768, -0.0], [3.5768, 5.3652, 1.7884], [5.3652, 3.5768, 1.7884], [5.3652, 5.3652, -0.0], [3.5768, 3.5768, 3.5768], [3.5768, 5.3652, 5.3652], [5.3652, 3.5768, 5.3652], [5.3652, 5.3652, 3.5768], [3.5768, 3.5768, 7.1536], [3.5768, 5.3652, 8.942], [5.3652, 3.5768, 8.942], [5.3652, 5.3652, 7.1536], [3.5768, 7.1536, -0.0], [3.5768, 8.942, 1.7884], [5.3652, 7.1536, 1.7884], [5.3652, 8.942, -0.0], [3.5768, 7.1536, 3.5768], [3.5768, 8.942, 5.3652], [5.3652, 7.1536, 5.3652], [5.3652, 8.942, 3.5768], [3.5768, 7.1536, 7.1536], [3.5768, 8.942, 8.942], [5.3652, 7.1536, 8.942], [5.3652, 8.942, 7.1536], [7.1536, -0.0, -0.0], [7.1536, 1.7884, 1.7884], [8.942, -0.0, 1.7884], [8.942, 1.7884, -0.0], [7.1536, -0.0, 3.5768], [7.1536, 1.7884, 5.3652], [8.942, -0.0, 5.3652], [8.942, 1.7884, 3.5768], [7.1536, -0.0, 7.1536], [7.1536, 1.7884, 8.942], [8.942, -0.0, 8.942], [8.942, 1.7884, 7.1536], [7.1536, 3.5768, -0.0], [7.1536, 5.3652, 1.7884], [8.942, 3.5768, 1.7884], [8.942, 5.3652, -0.0], [7.1536, 3.5768, 3.5768], [7.1536, 5.3652, 5.3652], [8.942, 3.5768, 5.3652], [8.942, 5.3652, 3.5768], [7.1536, 3.5768, 7.1536], [7.1536, 5.3652, 8.942], [8.942, 3.5768, 8.942], [8.942, 5.3652, 7.1536], [7.1536, 7.1536, -0.0], [7.1536, 8.942, 1.7884], [8.942, 7.1536, 1.7884], [8.942, 8.942, -0.0], [7.1536, 7.1536, 3.5768], [7.1536, 8.942, 5.3652], [8.942, 7.1536, 5.3652], [8.942, 8.942, 3.5768], [7.1536, 7.1536, 7.1536], [7.1536, 8.942, 8.942], [8.942, 7.1536, 8.942], [8.942, 8.942, 7.1536]]}}, {"cell": "grain with one Sb", "site": "in place of one Cu, 12 neighbours at 2.62 Å and the next at 3.61", "energy_from_the_grain_eV": 0.0, "k_mesh": [6, 6, 6], "energy_eV": -716040.4717369382, "stress_GPa": [[-1.5496, 0.0, 0.0], [0.0, -1.5496, 0.0], [0.0, 0.0, -1.5496]], "total_site_moment_bohr_magnetons": 0.0, "start_made_by": "relaxation in the learned potential PET-OMat", "start_angstrom": {"symbols": ["Sb", "Cu", "Cu", "Cu", "Cu", "Cu", "Cu", "Cu", "Cu", "Cu", "Cu", "Cu", "Cu", "Cu", "Cu", "Cu", "Cu", "Cu", "Cu", "Cu", "Cu", "Cu", "Cu", "Cu", "Cu", "Cu", "Cu", "Cu", "Cu", "Cu", "Cu", "Cu", "Cu", "Cu", "Cu", "Cu", "Cu", "Cu", "Cu", "Cu", "Cu", "Cu", "Cu", "Cu", "Cu", "Cu", "Cu", "Cu", "Cu", "Cu", "Cu", "Cu", "Cu", "Cu", "Cu", "Cu", "Cu", "Cu", "Cu", "Cu", "Cu", "Cu", "Cu", "Cu", "Cu", "Cu", "Cu", "Cu", "Cu", "Cu", "Cu", "Cu", "Cu", "Cu", "Cu", "Cu", "Cu", "Cu", "Cu", "Cu", "Cu", "Cu", "Cu", "Cu", "Cu", "Cu", "Cu", "Cu", "Cu", "Cu", "Cu", "Cu", "Cu", "Cu", "Cu", "Cu", "Cu", "Cu", "Cu", "Cu", "Cu", "Cu", "Cu", "Cu", "Cu", "Cu", "Cu", "Cu"], "cell": [[10.7304, 0.0, 0.0], [0.0, 10.7304, 0.0], [0.0, 0.0, 10.7304]], "positions": [[0.001141, 0.002503, 0.005775], [0.001141, 1.853746, 1.857018], [1.852384, 0.002503, 1.857018], [1.852384, 1.853746, 0.005775], [0.001141, 0.002503, 3.613184], [0.001141, 1.80093, 5.370975], [1.799568, 0.002503, 5.370975], [1.801375, 1.802737, 3.600123], [0.001141, 0.002503, 7.128766], [0.001141, 1.853746, 8.884932], [1.852384, 0.002503, 8.884932], [1.801375, 1.802737, 7.141827], [0.001141, 3.609912, 0.005775], [0.001141, 5.367703, 1.804202], [1.801375, 3.596851, 1.806009], [1.799568, 5.367703, 0.005775], [0.001141, 3.597396, 3.600668], [0.001141, 5.367703, 5.370975], [1.7968, 3.586781, 5.370975], [1.7968, 5.367703, 3.590053], [0.001141, 3.597396, 7.141282], [0.001141, 5.367703, 8.937748], [1.801375, 3.596851, 8.935942], [1.7968, 5.367703, 7.151897], [0.001141, 7.125494, 0.005775], [0.001141, 8.88166, 1.857018], [1.801375, 7.138555, 1.806009], [1.852384, 8.88166, 0.005775], [0.001141, 7.13801, 3.600668], [0.001141, 8.934476, 5.370975], [1.7968, 7.148625, 5.370975], [1.801375, 8.93267, 3.600123], [0.001141, 7.13801, 7.141282], [0.001141, 8.88166, 8.884932], [1.801375, 7.138555, 8.935942], [1.801375, 8.93267, 7.141827], [3.608551, 0.002503, 0.005775], [3.59549, 1.802737, 1.806009], [5.366341, 0.002503, 1.804202], [5.366341, 1.80093, 0.005775], [3.596034, 0.002503, 3.600668], [3.585419, 1.798162, 5.370975], [5.366341, 0.002503, 5.370975], [5.366341, 1.798162, 3.590053], [3.596034, 0.002503, 7.141282], [3.59549, 1.802737, 8.935942], [5.366341, 0.002503, 8.937748], [5.366341, 1.798162, 7.151897], [3.596034, 3.597396, 0.005775], [3.585419, 5.367703, 1.801434], [5.366341, 3.586781, 1.801434], [5.366341, 5.367703, 0.005775], [3.58478, 3.586142, 3.589414], [3.583118, 5.367703, 5.370975], [5.366341, 3.58448, 5.370975], [5.366341, 5.367703, 3.587752], [3.58478, 3.586142, 7.152536], [3.585419, 5.367703, 8.940516], [5.366341, 3.586781, 8.940516], [5.366341, 5.367703, 7.154198], [3.596034, 7.13801, 0.005775], [3.59549, 8.93267, 1.806009], [5.366341, 7.148625, 1.801434], [5.366341, 8.934476, 0.005775], [3.58478, 7.149264, 3.589414], [3.585419, 8.937244, 5.370975], [5.366341, 7.150926, 5.370975], [5.366341, 8.937244, 3.590053], [3.58478, 7.149264, 7.152536], [3.59549, 8.93267, 8.935942], [5.366341, 7.148625, 8.940516], [5.366341, 8.937244, 7.151897], [7.124132, 0.002503, 0.005775], [7.137193, 1.802737, 1.806009], [8.880299, 0.002503, 1.857018], [8.880299, 1.853746, 0.005775], [7.136649, 0.002503, 3.600668], [7.147264, 1.798162, 5.370975], [8.933115, 0.002503, 5.370975], [8.931308, 1.802737, 3.600123], [7.136649, 0.002503, 7.141282], [7.137193, 1.802737, 8.935942], [8.880299, 0.002503, 8.884932], [8.931308, 1.802737, 7.141827], [7.136649, 3.597396, 0.005775], [7.147264, 5.367703, 1.801434], [8.931308, 3.596851, 1.806009], [8.933115, 5.367703, 0.005775], [7.147903, 3.586142, 3.589414], [7.149565, 5.367703, 5.370975], [8.935883, 3.586781, 5.370975], [8.935883, 5.367703, 3.590053], [7.147903, 3.586142, 7.152536], [7.147264, 5.367703, 8.940516], [8.931308, 3.596851, 8.935942], [8.935883, 5.367703, 7.151897], [7.136649, 7.13801, 0.005775], [7.137193, 8.93267, 1.806009], [8.931308, 7.138555, 1.806009], [8.880299, 8.88166, 0.005775], [7.147903, 7.149264, 3.589414], [7.147264, 8.937244, 5.370975], [8.935883, 7.148625, 5.370975], [8.931308, 8.93267, 3.600123], [7.147903, 7.149264, 7.152536], [7.137193, 8.93267, 8.935942], [8.931308, 7.138555, 8.935942], [8.931308, 8.93267, 7.141827]]}, "relaxed_by_dft_angstrom": {"symbols": ["Sb", "Cu", "Cu", "Cu", "Cu", "Cu", "Cu", "Cu", "Cu", "Cu", "Cu", "Cu", "Cu", "Cu", "Cu", "Cu", "Cu", "Cu", "Cu", "Cu", "Cu", "Cu", "Cu", "Cu", "Cu", "Cu", "Cu", "Cu", "Cu", "Cu", "Cu", "Cu", "Cu", "Cu", "Cu", "Cu", "Cu", "Cu", "Cu", "Cu", "Cu", "Cu", "Cu", "Cu", "Cu", "Cu", "Cu", "Cu", "Cu", "Cu", "Cu", "Cu", "Cu", "Cu", "Cu", "Cu", "Cu", "Cu", "Cu", "Cu", "Cu", "Cu", "Cu", "Cu", "Cu", "Cu", "Cu", "Cu", "Cu", "Cu", "Cu", "Cu", "Cu", "Cu", "Cu", "Cu", "Cu", "Cu", "Cu", "Cu", "Cu", "Cu", "Cu", "Cu", "Cu", "Cu", "Cu", "Cu", "Cu", "Cu", "Cu", "Cu", "Cu", "Cu", "Cu", "Cu", "Cu", "Cu", "Cu", "Cu", "Cu", "Cu", "Cu", "Cu", "Cu", "Cu", "Cu", "Cu"], "cell": [[10.7304, 0.0, 0.0], [0.0, 10.7304, 0.0], [0.0, 0.0, 10.7304]], "positions": [[0.001141, 0.002503, 0.005775], [0.001141, 1.853746, 1.857018], [1.852384, 0.002503, 1.857018], [1.852384, 1.853746, 0.005775], [0.001141, 0.002503, 3.613184], [0.001141, 1.80093, 5.370975], [1.799568, 0.002503, 5.370975], [1.801375, 1.802737, 3.600123], [0.001141, 0.002503, 7.128766], [0.001141, 1.853746, 8.884932], [1.852384, 0.002503, 8.884932], [1.801375, 1.802737, 7.141827], [0.001141, 3.609912, 0.005775], [0.001141, 5.367703, 1.804202], [1.801375, 3.596851, 1.806009], [1.799568, 5.367703, 0.005775], [0.001141, 3.597396, 3.600668], [0.001141, 5.367703, 5.370975], [1.7968, 3.586781, 5.370975], [1.7968, 5.367703, 3.590053], [0.001141, 3.597396, 7.141282], [0.001141, 5.367703, 8.937748], [1.801375, 3.596851, 8.935942], [1.7968, 5.367703, 7.151897], [0.001141, 7.125494, 0.005775], [0.001141, 8.88166, 1.857018], [1.801375, 7.138555, 1.806009], [1.852384, 8.88166, 0.005775], [0.001141, 7.13801, 3.600668], [0.001141, 8.934476, 5.370975], [1.7968, 7.148625, 5.370975], [1.801375, 8.93267, 3.600123], [0.001141, 7.13801, 7.141282], [0.001141, 8.88166, 8.884932], [1.801375, 7.138555, 8.935942], [1.801375, 8.93267, 7.141827], [3.60855, 0.002503, 0.005775], [3.59549, 1.802737, 1.806009], [5.366341, 0.002503, 1.804202], [5.366341, 1.80093, 0.005775], [3.596034, 0.002503, 3.600668], [3.585419, 1.798162, 5.370975], [5.366341, 0.002503, 5.370975], [5.366341, 1.798162, 3.590053], [3.596034, 0.002503, 7.141282], [3.59549, 1.802737, 8.935942], [5.366341, 0.002503, 8.937748], [5.366341, 1.798162, 7.151897], [3.596034, 3.597396, 0.005775], [3.585419, 5.367703, 1.801434], [5.366341, 3.586781, 1.801434], [5.366341, 5.367703, 0.005775], [3.58478, 3.586142, 3.589414], [3.583118, 5.367703, 5.370975], [5.366341, 3.58448, 5.370975], [5.366341, 5.367703, 3.587752], [3.58478, 3.586142, 7.152536], [3.585419, 5.367703, 8.940516], [5.366341, 3.586781, 8.940516], [5.366341, 5.367703, 7.154198], [3.596034, 7.13801, 0.005775], [3.59549, 8.93267, 1.806009], [5.366341, 7.148625, 1.801434], [5.366341, 8.934476, 0.005775], [3.58478, 7.149264, 3.589414], [3.585419, 8.937244, 5.370975], [5.366341, 7.150926, 5.370975], [5.366341, 8.937244, 3.590053], [3.58478, 7.149264, 7.152536], [3.59549, 8.93267, 8.935942], [5.366341, 7.148625, 8.940516], [5.366341, 8.937244, 7.151897], [7.124132, 0.002503, 0.005775], [7.137193, 1.802737, 1.806009], [8.880298, 0.002503, 1.857018], [8.880298, 1.853746, 0.005775], [7.136649, 0.002503, 3.600668], [7.147264, 1.798162, 5.370975], [8.933114, 0.002503, 5.370975], [8.931308, 1.802737, 3.600123], [7.136649, 0.002503, 7.141282], [7.137193, 1.802737, 8.935942], [8.880298, 0.002503, 8.884932], [8.931308, 1.802737, 7.141827], [7.136649, 3.597396, 0.005775], [7.147264, 5.367703, 1.801434], [8.931308, 3.596851, 1.806009], [8.933114, 5.367703, 0.005775], [7.147903, 3.586142, 3.589414], [7.149564, 5.367703, 5.370975], [8.935882, 3.586781, 5.370975], [8.935882, 5.367703, 3.590053], [7.147903, 3.586142, 7.152536], [7.147264, 5.367703, 8.940516], [8.931308, 3.596851, 8.935942], [8.935882, 5.367703, 7.151897], [7.136649, 7.13801, 0.005775], [7.137193, 8.93267, 1.806009], [8.931308, 7.138555, 1.806009], [8.880298, 8.88166, 0.005775], [7.147903, 7.149264, 3.589414], [7.147264, 8.937244, 5.370975], [8.935882, 7.148625, 5.370975], [8.931308, 8.93267, 3.600123], [7.147903, 7.149264, 7.152536], [7.137193, 8.93267, 8.935942], [8.931308, 7.138555, 8.935942], [8.931308, 8.93267, 7.141827]]}}, {"cell": "close-packed stack, pure, with no fault", "dft_version": "0.2.0", "k_mesh": [17, 17, 6], "energy_eV": -159149.63501118048, "stress_GPa": [[0.0188, -0.0, 0.0], [-0.0, 0.0188, -0.0], [0.0, -0.0, -0.026]], "total_site_moment_bohr_magnetons": 0.0, "start_made_by": "the ideal lattice", "start_angstrom": {"symbols": ["Cu", "Cu", "Cu", "Cu", "Cu", "Cu", "Cu", "Cu", "Cu", "Cu", "Cu", "Cu", "Cu", "Cu", "Cu", "Cu", "Cu", "Cu", "Cu", "Cu", "Cu", "Cu", "Cu", "Cu"], "cell": [[5.058642, -0.0, 0.0], [2.529321, 4.380912, 0.0], [0.0, -0.0, 12.391091]], "positions": [[0.0, 0.0, 0.0], [1.26466, 2.190456, 0.0], [2.529321, -0.0, 0.0], [3.793981, 2.190456, 0.0], [1.26466, 0.730152, 2.065182], [2.529321, 2.920608, 2.065182], [3.793981, 0.730152, 2.065182], [5.058642, 2.920608, 2.065182], [2.529321, 1.460304, 4.130364], [3.793981, 3.65076, 4.130364], [5.058642, 1.460304, 4.130364], [6.323302, 3.65076, 4.130364], [3.793981, 2.190456, 6.195546], [2.529321, -0.0, 6.195546], [1.26466, 2.190456, 6.195546], [0.0, -0.0, 6.195546], [5.058642, 2.920608, 8.260728], [3.793981, 0.730152, 8.260728], [2.529321, 2.920608, 8.260728], [1.26466, 0.730152, 8.260728], [6.323302, 3.65076, 10.32591], [5.058642, 1.460304, 10.32591], [3.793981, 3.65076, 10.32591], [2.529321, 1.460304, 10.32591]]}, "relaxed_by_dft_angstrom": {"symbols": ["Cu", "Cu", "Cu", "Cu", "Cu", "Cu", "Cu", "Cu", "Cu", "Cu", "Cu", "Cu", "Cu", "Cu", "Cu", "Cu", "Cu", "Cu", "Cu", "Cu", "Cu", "Cu", "Cu", "Cu"], "cell": [[5.058642, 0.0, 0.0], [2.529321, 4.380912, 0.0], [0.0, 0.0, 12.391091]], "positions": [[-0.0, -0.0, 0.0], [1.26466, 2.190456, 0.0], [2.529321, -0.0, 0.0], [3.793981, 2.190456, 0.0], [1.26466, 0.730152, 2.065182], [2.529321, 2.920608, 2.065182], [3.793981, 0.730152, 2.065182], [5.058642, 2.920608, 2.065182], [2.529321, 1.460304, 4.130364], [3.793981, 3.65076, 4.130364], [5.058642, 1.460304, 4.130364], [6.323302, 3.65076, 4.130364], [3.793981, 2.190456, 6.195546], [2.529321, -0.0, 6.195546], [1.26466, 2.190456, 6.195546], [-0.0, -0.0, 6.195546], [5.058642, 2.920608, 8.260728], [3.793981, 0.730152, 8.260728], [2.529321, 2.920608, 8.260728], [1.26466, 0.730152, 8.260728], [6.323302, 3.65076, 10.32591], [5.058642, 1.460304, 10.32591], [3.793981, 3.65076, 10.32591], [2.529321, 1.460304, 10.32591]]}}, {"cell": "close-packed stack, pure, with a fault", "dft_version": "0.2.0", "k_mesh": [17, 17, 6], "energy_eV": -159149.56436518327, "stress_GPa": [[0.0863, -0.001, 0.0045], [-0.001, 0.0851, -0.0026], [0.0045, -0.0026, -0.3107]], "total_site_moment_bohr_magnetons": 0.0, "start_made_by": "the ideal lattice", "start_angstrom": {"symbols": ["Cu", "Cu", "Cu", "Cu", "Cu", "Cu", "Cu", "Cu", "Cu", "Cu", "Cu", "Cu", "Cu", "Cu", "Cu", "Cu", "Cu", "Cu", "Cu", "Cu", "Cu", "Cu", "Cu", "Cu"], "cell": [[5.058642, -0.0, 0.0], [2.529321, 4.380912, 0.0], [-1.26466, 0.730152, 12.391091]], "positions": [[0.0, 0.0, 0.0], [1.26466, 2.190456, 0.0], [2.529321, -0.0, 0.0], [3.793981, 2.190456, 0.0], [1.26466, 0.730152, 2.065182], [2.529321, 2.920608, 2.065182], [3.793981, 0.730152, 2.065182], [5.058642, 2.920608, 2.065182], [2.529321, 1.460304, 4.130364], [3.793981, 3.65076, 4.130364], [5.058642, 1.460304, 4.130364], [6.323302, 3.65076, 4.130364], [3.793981, 2.190456, 6.195546], [5.058642, 4.380912, 6.195546], [1.26466, 2.190456, 6.195546], [2.529321, 4.380912, 6.195546], [5.058642, 2.920608, 8.260728], [3.793981, 0.730152, 8.260728], [2.529321, 2.920608, 8.260728], [1.26466, 0.730152, 8.260728], [1.26466, 3.65076, 10.32591], [0.0, 1.460304, 10.32591], [3.793981, 3.65076, 10.32591], [2.529321, 1.460304, 10.32591]]}, "relaxed_by_dft_angstrom": {"symbols": ["Cu", "Cu", "Cu", "Cu", "Cu", "Cu", "Cu", "Cu", "Cu", "Cu", "Cu", "Cu", "Cu", "Cu", "Cu", "Cu", "Cu", "Cu", "Cu", "Cu", "Cu", "Cu", "Cu", "Cu"], "cell": [[5.058642, 0.0, 0.0], [2.529321, 4.380912, 0.0], [-1.26466, 0.730152, 12.391091]], "positions": [[2.9e-05, -1.7e-05, 0.003569], [1.264689, 2.190439, 0.003569], [2.52935, -1.7e-05, 0.003569], [3.79401, 2.190439, 0.003569], [1.264682, 0.730139, 2.069665], [2.529342, 2.920595, 2.069665], [3.794003, 0.730139, 2.069665], [5.058663, 2.920595, 2.069665], [2.52933, 1.460299, 4.131481], [3.793991, 3.650755, 4.131481], [5.058651, 1.460299, 4.131481], [6.323312, 3.650755, 4.131481], [3.793972, 2.190461, 6.194429], [5.058632, 4.380917, 6.194429], [1.264651, 2.190461, 6.194429], [2.529311, 4.380917, 6.194429], [5.05862, 2.920621, 8.256245], [3.79396, 0.730165, 8.256245], [2.529299, 2.920621, 8.256245], [1.264639, 0.730165, 8.256245], [1.264631, 3.650777, 10.322341], [-2.9e-05, 1.460321, 10.322341], [3.793952, 3.650777, 10.322341], [2.529292, 1.460321, 10.322341]]}}, {"cell": "close-packed stack, one Sb, with no fault", "k_mesh": [17, 17, 6], "energy_eV": -159016.70507527082, "stress_GPa": [[-0.0488, -0.0, -0.0], [-0.0, -0.0488, -0.0], [-0.0, -0.0, -0.0521]], "total_site_moment_bohr_magnetons": 0.0, "start_made_by": "the ideal lattice", "start_angstrom": {"symbols": ["Sb", "Cu", "Cu", "Cu", "Cu", "Cu", "Cu", "Cu", "Cu", "Cu", "Cu", "Cu", "Cu", "Cu", "Cu", "Cu", "Cu", "Cu", "Cu", "Cu", "Cu", "Cu", "Cu", "Cu"], "cell": [[5.127938, -0.0, -0.0], [2.563969, 4.440925, -0.0], [0.0, -0.0, 12.560832]], "positions": [[0.0, 0.0, 0.0], [1.281985, 2.220462, -0.0], [2.563969, -0.0, -0.0], [3.845954, 2.220462, -0.0], [1.281985, 0.740154, 2.093472], [2.563969, 2.960617, 2.093472], [3.845954, 0.740154, 2.093472], [5.127938, 2.960617, 2.093472], [2.563969, 1.480308, 4.186944], [3.845954, 3.700771, 4.186944], [5.127938, 1.480308, 4.186944], [6.409923, 3.700771, 4.186944], [3.845954, 2.220462, 6.280416], [2.563969, -0.0, 6.280416], [1.281985, 2.220462, 6.280416], [0.0, -0.0, 6.280416], [5.127938, 2.960617, 8.373888], [3.845954, 0.740154, 8.373888], [2.563969, 2.960617, 8.373888], [1.281985, 0.740154, 8.373888], [6.409923, 3.700771, 10.46736], [5.127938, 1.480308, 10.46736], [3.845954, 3.700771, 10.46736], [2.563969, 1.480308, 10.46736]]}, "relaxed_by_dft_angstrom": {"symbols": ["Sb", "Cu", "Cu", "Cu", "Cu", "Cu", "Cu", "Cu", "Cu", "Cu", "Cu", "Cu", "Cu", "Cu", "Cu", "Cu", "Cu", "Cu", "Cu", "Cu", "Cu", "Cu", "Cu", "Cu"], "cell": [[5.127938, 0.0, 0.0], [2.563969, 4.440925, 0.0], [0.0, 0.0, 12.560832]], "positions": [[0.0, -0.0, 0.0], [1.281985, 2.220462, -0.0], [2.563969, -0.0, -0.0], [3.845954, 2.220462, -0.0], [1.308619, 0.755532, 2.203824], [2.563969, 2.929862, 2.203824], [3.819319, 0.755532, 2.203824], [5.127938, 2.960617, 2.160879], [2.563969, 1.480308, 4.2475], [3.848023, 3.699576, 4.229311], [5.127938, 1.482697, 4.229311], [6.407854, 3.699576, 4.229311], [3.845954, 2.220462, 6.280416], [2.563969, -0.0, 6.280416], [1.281985, 2.220462, 6.280416], [0.0, -0.0, 6.280416], [5.127938, 2.960617, 8.313332], [3.843885, 0.741349, 8.331521], [2.563969, 2.958227, 8.331521], [1.284054, 0.741349, 8.331521], [6.383288, 3.685393, 10.357008], [5.127938, 1.511063, 10.357008], [3.872588, 3.685393, 10.357008], [2.563969, 1.480308, 10.399953]]}}, {"cell": "close-packed stack, one Sb in layer 1 from a fault", "k_mesh": [17, 17, 6], "energy_eV": -159016.72377318685, "stress_GPa": [[0.0543, -0.0018, -0.014], [-0.0018, 0.0522, 0.0081], [-0.014, 0.0081, -0.0075]], "total_site_moment_bohr_magnetons": 0.0, "start_made_by": "the ideal lattice", "start_angstrom": {"symbols": ["Sb", "Cu", "Cu", "Cu", "Cu", "Cu", "Cu", "Cu", "Cu", "Cu", "Cu", "Cu", "Cu", "Cu", "Cu", "Cu", "Cu", "Cu", "Cu", "Cu", "Cu", "Cu", "Cu", "Cu"], "cell": [[5.127938, -0.0, -0.0], [2.563969, 4.440925, -0.0], [-1.281985, 0.740154, 12.560832]], "positions": [[0.0, 0.0, 0.0], [1.281985, 2.220462, -0.0], [2.563969, -0.0, -0.0], [3.845954, 2.220462, -0.0], [1.281985, 0.740154, 2.093472], [2.563969, 2.960617, 2.093472], [3.845954, 0.740154, 2.093472], [5.127938, 2.960617, 2.093472], [2.563969, 1.480308, 4.186944], [3.845954, 3.700771, 4.186944], [5.127938, 1.480308, 4.186944], [6.409923, 3.700771, 4.186944], [3.845954, 2.220462, 6.280416], [5.127938, 4.440925, 6.280416], [1.281985, 2.220462, 6.280416], [2.563969, 4.440925, 6.280416], [5.127938, 2.960617, 8.373888], [3.845954, 0.740154, 8.373888], [2.563969, 2.960617, 8.373888], [1.281985, 0.740154, 8.373888], [1.281985, 3.700771, 10.46736], [0.0, 1.480308, 10.46736], [3.845954, 3.700771, 10.46736], [2.563969, 1.480308, 10.46736]]}, "relaxed_by_dft_angstrom": {"symbols": ["Sb", "Cu", "Cu", "Cu", "Cu", "Cu", "Cu", "Cu", "Cu", "Cu", "Cu", "Cu", "Cu", "Cu", "Cu", "Cu", "Cu", "Cu", "Cu", "Cu", "Cu", "Cu", "Cu", "Cu"], "cell": [[5.127938, 0.0, 0.0], [2.563969, 4.440925, 0.0], [-1.281985, 0.740154, 12.560832]], "positions": [[-0.000377, 0.000218, 0.000889], [1.28599, 2.21815, -0.000369], [2.563696, 0.005312, 0.001467], [3.841217, 2.218044, 0.001467], [1.308132, 0.755991, 2.20711], [2.563328, 2.930055, 2.20711], [3.819542, 0.755403, 2.208441], [5.128065, 2.960544, 2.147366], [2.563482, 1.480589, 4.250435], [3.850018, 3.698424, 4.225621], [5.128412, 1.484888, 4.228636], [6.406194, 3.69807, 4.228636], [3.847795, 2.221771, 6.281085], [5.127726, 4.438676, 6.281085], [1.280237, 2.221472, 6.284202], [2.564457, 4.440643, 6.276615], [5.121731, 2.9642, 8.328561], [3.846424, 0.739883, 8.327295], [2.570092, 2.964179, 8.325603], [1.281961, 0.73307, 8.325603], [1.282857, 3.672203, 10.354405], [0.025177, 1.493837, 10.354405], [3.845463, 3.701054, 10.408457], [2.539519, 1.494424, 10.354196]]}}, {"cell": "close-packed stack, one Sb in layer 2 from a fault", "k_mesh": [17, 17, 6], "energy_eV": -159016.6773881385, "stress_GPa": [[0.0413, 0.018, -0.005], [0.018, 0.0621, 0.0029], [-0.005, 0.0029, -0.1627]], "total_site_moment_bohr_magnetons": 0.0, "start_made_by": "the ideal lattice", "start_angstrom": {"symbols": ["Cu", "Cu", "Cu", "Cu", "Sb", "Cu", "Cu", "Cu", "Cu", "Cu", "Cu", "Cu", "Cu", "Cu", "Cu", "Cu", "Cu", "Cu", "Cu", "Cu", "Cu", "Cu", "Cu", "Cu"], "cell": [[5.127938, -0.0, -0.0], [2.563969, 4.440925, -0.0], [-1.281985, 0.740154, 12.560832]], "positions": [[0.0, 0.0, 0.0], [1.281985, 2.220462, -0.0], [2.563969, -0.0, -0.0], [3.845954, 2.220462, -0.0], [1.281985, 0.740154, 2.093472], [2.563969, 2.960617, 2.093472], [3.845954, 0.740154, 2.093472], [5.127938, 2.960617, 2.093472], [2.563969, 1.480308, 4.186944], [3.845954, 3.700771, 4.186944], [5.127938, 1.480308, 4.186944], [6.409923, 3.700771, 4.186944], [3.845954, 2.220462, 6.280416], [5.127938, 4.440925, 6.280416], [1.281985, 2.220462, 6.280416], [2.563969, 4.440925, 6.280416], [5.127938, 2.960617, 8.373888], [3.845954, 0.740154, 8.373888], [2.563969, 2.960617, 8.373888], [1.281985, 0.740154, 8.373888], [1.281985, 3.700771, 10.46736], [0.0, 1.480308, 10.46736], [3.845954, 3.700771, 10.46736], [2.563969, 1.480308, 10.46736]]}, "relaxed_by_dft_angstrom": {"symbols": ["Cu", "Cu", "Cu", "Cu", "Sb", "Cu", "Cu", "Cu", "Cu", "Cu", "Cu", "Cu", "Cu", "Cu", "Cu", "Cu", "Cu", "Cu", "Cu", "Cu", "Cu", "Cu", "Cu", "Cu"], "cell": [[5.127938, 0.0, 0.0], [2.563969, 4.440925, 0.0], [-1.281985, 0.740154, 12.560832]], "positions": [[-0.027196, -0.01402, -0.105417], [1.280528, 2.251026, -0.105417], [2.588996, -0.014449, -0.105629], [3.845375, 2.220797, -0.068095], [1.281821, 0.740249, 2.093805], [2.564213, 2.960476, 2.09499], [3.845815, 0.740506, 2.09568], [5.127564, 2.960561, 2.09568], [2.592029, 1.495148, 4.296513], [3.847132, 3.66905, 4.296513], [5.102067, 1.495245, 4.296518], [6.410976, 3.700163, 4.25325], [3.846551, 2.220118, 6.341612], [5.130511, 4.439439, 6.320673], [1.282284, 2.222495, 6.320985], [2.562359, 4.439649, 6.320985], [5.129705, 2.961314, 8.372655], [3.846233, 0.738275, 8.372655], [2.562155, 2.961664, 8.370433], [1.28154, 0.740411, 8.370532], [1.286126, 3.69838, 10.420103], [-0.000449, 1.480567, 10.424636], [3.841053, 3.698197, 10.417329], [2.563748, 1.485838, 10.417329]]}}, {"cell": "close-packed stack, one Sb in layer 3 from a fault", "k_mesh": [17, 17, 6], "energy_eV": -159016.62891679571, "stress_GPa": [[0.0113, 0.0049, -0.0069], [0.0049, 0.017, 0.004], [-0.0069, 0.004, -0.3026]], "total_site_moment_bohr_magnetons": 0.0, "start_made_by": "the ideal lattice", "start_angstrom": {"symbols": ["Cu", "Cu", "Cu", "Cu", "Cu", "Cu", "Cu", "Cu", "Sb", "Cu", "Cu", "Cu", "Cu", "Cu", "Cu", "Cu", "Cu", "Cu", "Cu", "Cu", "Cu", "Cu", "Cu", "Cu"], "cell": [[5.127938, -0.0, -0.0], [2.563969, 4.440925, -0.0], [-1.281985, 0.740154, 12.560832]], "positions": [[0.0, 0.0, 0.0], [1.281985, 2.220462, -0.0], [2.563969, -0.0, -0.0], [3.845954, 2.220462, -0.0], [1.281985, 0.740154, 2.093472], [2.563969, 2.960617, 2.093472], [3.845954, 0.740154, 2.093472], [5.127938, 2.960617, 2.093472], [2.563969, 1.480308, 4.186944], [3.845954, 3.700771, 4.186944], [5.127938, 1.480308, 4.186944], [6.409923, 3.700771, 4.186944], [3.845954, 2.220462, 6.280416], [5.127938, 4.440925, 6.280416], [1.281985, 2.220462, 6.280416], [2.563969, 4.440925, 6.280416], [5.127938, 2.960617, 8.373888], [3.845954, 0.740154, 8.373888], [2.563969, 2.960617, 8.373888], [1.281985, 0.740154, 8.373888], [1.281985, 3.700771, 10.46736], [0.0, 1.480308, 10.46736], [3.845954, 3.700771, 10.46736], [2.563969, 1.480308, 10.46736]]}, "relaxed_by_dft_angstrom": {"symbols": ["Cu", "Cu", "Cu", "Cu", "Cu", "Cu", "Cu", "Cu", "Sb", "Cu", "Cu", "Cu", "Cu", "Cu", "Cu", "Cu", "Cu", "Cu", "Cu", "Cu", "Cu", "Cu", "Cu", "Cu"], "cell": [[5.127938, 0.0, 0.0], [2.563969, 4.440925, 0.0], [-1.281985, 0.740154, 12.560832]], "positions": [[-0.000231, 0.000133, -0.059473], [1.280302, 2.221434, -0.037937], [2.563754, -0.00138, -0.037277], [3.847042, 2.221339, -0.037277], [1.253685, 0.725159, 1.988013], [2.562805, 2.992623, 1.988013], [3.872498, 0.724829, 1.988397], [5.127206, 2.961039, 2.031262], [2.563833, 1.480387, 4.187564], [3.845828, 3.700843, 4.18719], [5.127895, 1.480424, 4.187613], [6.409801, 3.700751, 4.187613], [3.873793, 2.235776, 6.388227], [5.128596, 4.409158, 6.388227], [1.255735, 2.235618, 6.389362], [2.564695, 4.440506, 6.345307], [5.127497, 2.960871, 8.432778], [3.848276, 0.738813, 8.408973], [2.56495, 2.963072, 8.411848], [1.280348, 0.738077, 8.411848], [1.283815, 3.701092, 10.462804], [0.000636, 1.478562, 10.462804], [3.844785, 3.701445, 10.470685], [2.563593, 1.480525, 10.461757]]}}], "run_times": ["r²SCAN equation of state in the DFT code (1 atoms): 16 s on 16 vCPUs (Intel Xeon).", "vibrations with the learned potential PET-OMat (108 atoms): 66 s on 16 vCPUs (Intel Xeon).", "search for sites, and vibrations, with the learned potential PET-OMat (108 atoms): 122 s on 16 vCPUs (AMD EPYC).", "r²SCAN relaxation, 4 runs (24 to 108 atoms): 39 to 133 s each on 16 vCPUs (AMD EPYC).", "r²SCAN relaxation, 4 runs (24 atoms): 69 to 299 s each on 60 vCPUs (AMD EPYC).", "search for states of lower symmetry with the learned potential PET-OMat (24 atoms): 18 s on 16 vCPUs (AMD EPYC)."]}